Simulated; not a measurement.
{"formula": "Y4CoAt5", "space_group": "C2/m", "property": "electric field gradients and quadrupole couplings", "method": {"name": "r²SCAN+rVV10", "program": "dft", "known_error": "In our tests on 74 crystals, none a known magnet or with a U, 83 quadrupole couplings lay typically 10% from the measured ones, but small ones can be far off, and in four salts with nearly degenerate d orbitals Fe's Mössbauer splittings were mostly 1.6 to 3 times too large."}, "notes": ["The gradients are for atoms at rest. Vzz is the tensor's principal value of largest size. A coupling is the size of eQVzz/h, for the isotope's tabulated quadrupole moment Q (Stone, IAEA, INDC(NDS)-0833, 2021). A site's number counts its element's sites in the structure's order.", "Spin–orbit coupling is left out, which can move the gradients at and beside At. In our tests it moved some heavy elements' by next to nothing, and Bi's in Bi₂Se₃ by over half.", "We haven't compared a gradient at At1, At2 and At3 with measurement, so the known error doesn't cover it.", "The gradients are those of the magnetic state, whose order, uneven filling of the orbitals or slight distortion can give a site a gradient or an asymmetry that the structure's symmetry forbids. Where it makes a site's atoms differ, the largest is given. An NQR line leaves out the hyperfine field of that order, which would split it.", "The remaining notes are on the crystal's structure and ground state.", "Nearly all the compounds of At from which the hull is built are copies of like elements' compounds, so a missing competing phase is likelier than usual."], "caution": "The crystal's structure or ground state is in some doubt; see the notes after the results.", "structure": {"cell": {"a": 19.521, "b": 4.112, "c": 8.895, "beta": 103.06}, "sites": [["Y", "4i", 0.1384, 0, 0.0695], ["Y", "4i", 0.5, 0, 0.1951], ["Co", "2a", 0, 0, 0], ["At", "2c", 0, 0, 0.5], ["At", "4i", 0.3246, 0, 0.1804], ["At", "4i", 0.3306, 0, 0.6487]], "relaxed_in": "r²SCAN+rVV10", "starting_structure": "a guess, made by putting other elements into another crystal's structure, with its cell estimated from like compounds, by learned potentials and a fit to DFT's volumes"}, "values": {"sites": {"Y1": {"Vzz_1e21_V_per_m2": -3.29, "asymmetry": 0.52}, "Y2": {"Vzz_1e21_V_per_m2": 3.66, "asymmetry": 0.34}, "Co": {"Vzz_1e21_V_per_m2": -3.97, "asymmetry": 0.55, "Vzz_axis": "at 25° to its shortest bond (to Y)", "isotope": "59Co", "quadrupole_coupling_size_MHz": 40.3, "highest_NQR_line_MHz": 8.37}, "At1": {"Vzz_1e21_V_per_m2": -46.8, "asymmetry": 0.76}, "At2": {"Vzz_1e21_V_per_m2": 24.6, "asymmetry": 0.62}, "At3": {"Vzz_1e21_V_per_m2": 23.7, "asymmetry": 0.15}}}, "ground_state": {"method": "r²SCAN+rVV10", "program": "dft", "energy_above_hull_meV_per_atom": 2, "magnetic_order": "antiferromagnetic"}, "notes_on_the_results": {"notes": ["By Löwdin's projections, Co's d orbitals hold 7.91 electrons, and dxy + dx²−y² − (dxz + dyz)/2 − dz² is +0.07, with z along the axis of Vzz. These counts move charge from anions to cations, so they compare only between sites with like neighbours, and to about 0.03 electron. A positive imbalance makes Vzz more positive, but uneven p orbitals, which aren't counted, often outweigh it.", "At Y1, Y2, At1, At2 and At3, a coarser mesh of k-points may change the gradient by up to a quarter, or by 0.04 × 10²¹ V/m² where it is small.", "The remaining notes are on the crystal's structure and ground state.", "r²SCAN puts the magnetic metals Cr, Fe and Co too low in energy beside many of their compounds, so one that has been made can seem unstable, most of all where that element is among its competing phases. Spin–orbit coupling, left out unless a result names it, is strong in At. In our r²SCAN tests it raised four astatides' formation energies by 0.2 eV per At atom, lowered KAtF₄'s by as much, and narrowed the astatides' gaps by up to 0.9 eV.", "Only some starts reach its moments, and DFT often gives such a metal moments that the real one lacks, so this one's may not be real."]}, "run_times": {"this_property": ["r²SCAN+rVV10 single point with electric field gradients, with its SCF unconverged (20 atoms, 294 k-points, spin-polarised): 40 min on 32 vCPUs (Intel Xeon).", "r²SCAN+rVV10 single point with electric field gradients, 2 runs (20 atoms, 294 k-points, spin-polarised): 12 to 26 min each on 32 vCPUs (Intel Xeon).", "r²SCAN+rVV10 single point with electric field gradients (20 atoms, 150 k-points, spin-polarised): 35 min on 16 vCPUs (Intel Xeon).", "r²SCAN+rVV10 single point (20 atoms, 144 k-points, spin-polarised): 25 min on 16 vCPUs (Intel Xeon).", "Together these used 57 vCPU-hours."]}}